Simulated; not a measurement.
{"formula": "BaHgO2", "space_group": "R-3m", "property": "elastic stiffness", "method": {"name": "r²SCAN, from the stresses under strains of about 1% with the atoms relaxed, at 0 K", "program": "dft", "known_error": "In our tests of r²SCAN on semiconductors and insulators without moments, the bulk modulus was typically 6% from the measured one (167 crystals), and the shear modulus 4%, mostly too high (57)."}, "notes": ["The constants are the independent ones, in Voigt's notation, with x along a and y in the plane of a and b.", "The first three moduli are a polycrystal's, as Hill's means of Reuss's and Voigt's bounds, and they give the sound speeds and the Debye temperature. The hydrostatic bulk modulus is a single crystal's, in the limit of zero pressure. The minimum conductivity is Cahill's estimate of what vibrations alone would carry in the same solid fully disordered, at high temperature, and isn't the crystal's.", "An elastically stable crystal can still have unstable vibrations.", "The values leave out spin–orbit coupling.", "The remaining notes are on the crystal's structure and ground state.", "The gap in r²SCAN is typically 20 to 30% too narrow, by our tests."], "caution": "Some of these results are doubtful; see the notes after them.", "values": {"bulk_modulus_GPa": 51.9, "shear_modulus_GPa": 10.8, "young_modulus_GPa": 30.2, "poisson_ratio": 0.4, "elastically_stable": true, "elastic_constants_GPa": {"C11": 63.3, "C12": 31.2, "C13": 45.1, "C33": 140, "C44": 4.0, "C14": -2.2}, "density_g_per_cm3": 6.44, "hydrostatic_bulk_modulus_GPa": 47.1, "bulk_modulus_bounds_GPa": [47.1, 56.7], "shear_modulus_bounds_GPa": [7.0, 14.5], "universal_anisotropy_index": 5.6, "bulk_over_shear_modulus": 4.83, "young_moduli_along_x_y_z_GPa": [40.9, 40.9, 97.5], "linear_compressibilities_along_x_y_z_per_TPa": [10.4, 10.4, 0.47], "longitudinal_sound_speed_km_per_s": 3.21, "transverse_sound_speed_km_per_s": 1.29, "mean_sound_speed_km_per_s": 1.46, "debye_temperature_K": 151, "minimum_lattice_thermal_conductivity_W_per_m_K": 0.39}, "structure": {"cell": {"a": 4.125, "c": 19.403}, "sites": [["Ba", "3a", 0, 0, 0], ["Hg", "3b", 0, 0, 0.5], ["O", "6c", 0, 0, 0.3988]], "relaxed_in": "r²SCAN", "starting_structure": "a calculated one from the Materials Project"}, "ground_state": {"method": "r²SCAN", "program": "dft", "energy_above_hull_meV_per_atom": 0, "magnetic_order": "none"}, "notes_on_the_results": {"notes": ["The crystal is so anisotropic that its polycrystal's shear modulus, and what follows from that, is only a rough guide.", "The remaining notes are on the crystal's structure and ground state.", "Only estimates put some other structures of this formula higher, so one may still be lower. They rest partly on a stored DFT result in the DFT code's r²SCAN+rVV10, shifted by a fit to the scale of the DFT code's r²SCAN, and partly on structures that a learned potential relaxed, and DFT didn't."]}, "run_times": {"this_property": ["r²SCAN relaxation in a fixed cell for the elastic constants, 5 runs (4 atoms, 196 k-points): from 5 s (1 step) to 14 s (4 steps) on 4 vCPUs (AMD EPYC), summing to 54 s."]}}